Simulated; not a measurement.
{"formula": "LaCu2Sn2", "space_group": "P4/nmm", "property": "optical response and colour of a metal", "method": {"name": "r²SCAN", "program": "dft", "known_error": "In our tests on 21 metals, its reflectance near 633 nm missed the measured one by 4 percentage points in the median, but by 19 to 28 in copper, TiN and AuAl₂, and in an earlier test by 38 in VN."}, "notes": ["The spectrum is that of independent particles, without local fields or spin–orbit coupling. The free electrons' damping isn't calculated, but taken as 0.1 eV. The transitions between bands are smeared by 0.1 eV, and their lifetimes, which would smooth peaks and dips, are left out.", "A reflectance is a flat surface's at normal incidence, and the colour is that of its mirror reflection in daylight. They and ε are means over polarisations. The film is free-standing and has that mean ε, and the sunlight is AM1.5G. The sphere is far smaller than the wavelength, and a value for a range is a mean over photon energy.", "r²SCAN puts the filled d bands of Cu too high, so any transitions from them begin too low, in a true metal by some tenths of an eV. r²SCAN misplaces the f levels of La, so the transitions from or to them are unreliable.", "The lowest plasmon is taken as the first energy at which ε₁ rises through zero with an ε₂ under 2, or under 5 if that zero is sharp. The strongest peak of energy loss can lie far higher. Over 8 eV ε₁ often grazes zero, so the plasmon can be many eV wide, and another zero could have counted. Its energy hasn't been tested against measurement."], "caution": "The crystal's structure or ground state is in some doubt; see the notes after the results.", "structure": {"origin_choice": 2, "cell": {"a": 4.51, "c": 10.561}, "sites": [["La", "2c", 0.25, 0.25, 0.2389], ["Cu", "2a", 0.75, 0.25, 0], ["Cu", "2c", 0.25, 0.25, 0.6333], ["Sn", "2b", 0.75, 0.25, 0.5], ["Sn", "2c", 0.25, 0.25, 0.875]], "relaxed_in": "r²SCAN", "starting_structure": "a measured one from the Crystallography Open Database"}, "values": {"unscreened_plasma_energy_of_free_electrons_eV": 4.47, "least_unscreened_plasma_energy_over_polarisations_eV": 3.61, "polarisation_of_plasmon_and_onset": "across c", "lowest_plasmon_eV": 13.19, "interband_onset_eV": null, "reflectance_percent": {"450 nm": 51, "550 nm": 52, "633 nm": 53, "650 nm": 54}, "permittivity_at_633_nm": {"ε1": -0.34, "ε2": 19}, "interband_ε2": {"0.5 eV": 62, "0.75 eV": 26, "1 eV": 19, "1.25 eV": 17, "1.5 eV": 17, "2 eV": 19, "3 eV": 14, "5 eV": 8.3}, "plasmonic_quality_−ε1/ε2_at_633_nm": 0.02, "colour_CIELAB": {"L*": 77, "a*": 0, "b*": 1, "C*": 1}, "sunlight_absorbed_by_an_opaque_piece_percent": 42, "daylight_through_a_10_nm_film_percent": 25, "width_of_hyperbolic_range_eV": 0.0, "absorption_of_a_small_sphere_in_water_um2_per_um3": {"400 to 700 nm": 16, "700 to 1350 nm": 7.0}, "mean_interband_ε2_from_800_to_2500_nm": 24}, "ground_state": {"method": "r²SCAN", "program": "dft", "energy_above_hull_meV_per_atom": 0, "magnetic_order": "none"}, "notes_on_the_results": {"notes": ["The free electrons' plasma energy is 4.47 eV (4.8 across c and 3.6 along c). The plasmon is given for light polarised across c, where the crystal conducts best. That polarisation's ε₁ first rises through zero at 1.55 eV, but with an ε₂ of 18 that is too damped to count as a plasmon. The lowest zero that is sharp, or has little loss, is the plasmon at 13.19 eV.", "For light polarised across c, the ε₂ of the transitions between bands is already over 1 at 0.3 eV, the lowest energy that is looked at, so no onset is given. A clear window, in which it stays under 1 just above the plasmon, is looked for only where the plasmon lies under 5 eV.", "At 633 nm, by axis, ε is −1.8 + 20i across c and 2.5 + 17i along c. Depending on the polarisation, it reflects 56% across c and 49% along c, a contrast of 7 points.", "The absorption of a small sphere of it in water has no strong, clear peak between 0.5 and 5 eV, but rises to 64 μm² per μm³ by 5 eV. The sphere's plasmon needs ε₁ near −3.5 and a small ε₂.", "From 1.80 eV to 3.24 eV, ε₁ is negative for one polarisation and positive for another, and that is the widest of several such stretches. But to count as hyperbolic it has to be larger in size than ε₂ in both, and no such range is 0.05 eV wide. Within that stretch it comes nearest at 2.44 eV, where ε is −3.0 + 17i across c and 2.2 + 15i along c.", "The remaining notes are on the crystal's structure and ground state.", "Learned potentials relaxed some other structures of this formula and put them higher, and DFT didn't calculate them, so one may still be lower."]}, "run_times": {"this_property": ["r²SCAN single point with independent-particle optics (10 atoms, 294 k-points, 86 empty bands): 35 min on 4 vCPUs (Intel Xeon)."]}}